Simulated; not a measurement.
{"material": "amorphous Sr₀.₈Si₀.₂O₁.₂ on Si", "family": "amorphous insulators on silicon, germanium and other cubic channels", "design": {"channel": "Si", "host": "Sr", "guest": "Si", "share": 0.2, "nitrogen": 0}, "what": "one periodic stack of amorphous Sr₀.₈Si₀.₂O₁.₂ and Si(001), with two interfaces", "formula": "Sr40O76Si98", "method": "A stack is periodic, with two abrupt interfaces on Si(001), and has no native oxide, interlayer, hydrogen or fixed charge. The insulator has just enough extra anions to take the electrons of the faces' cut bonds. The insulator was melted and quenched between the faces by the learned potential PET-MAD, with every mass set to 25 u, under restraints that keep the channel whole, its back bonds free of anions, the anions apart and the film unpolarised. Then r²SCAN relaxed it for up to about eight steps at one k-point, with the channel's inner planes held, and lined up the two sides by the potentials at their atoms. The insulator's edges are medians over 6 cells of the glass alone, which PET-MAD quenched and r²SCAN relaxed. They are from PBE0 with 1/ε∞ of exact exchange, in one snapshot of PET-MAD's zero-point and 300 K vibrations. The channel's edges are HSE06's at r²SCAN's lattice, with the valence edge raised as spin–orbit coupling raises r²SCAN's. The code is our DFT code, but for the channel's lattice and spin–orbit shift and the glass's ε∞, which are VASP's.", "check_against_measurements": {"summary": "This method failed its check, against internal photoemission from one group on 12 channels and photoemission from seven groups on silicon. Between channels, a change in the insulator's conduction edge over the channel's valence edge was 0.68 eV off (root mean square), where 0.5 was allowed and predicting no change gives 0.70. A change of insulator was 0.69 eV off for electrons, against 0.64, and 0.87 for holes, against 0.92. Without silica, both were about twice as far off as predicting no change. Against internal photoemission, the conduction edges of insulators other than silica lay 0.5 eV too low on silicon, on average, and 0.5 eV too high on germanium. Barriers for holes were 0.7 eV too high on average, and Al₂O₃'s and HfO₂'s on silicon 0.9 to 2.3 eV too high. Nine of the alloy channels weren't compared, SiGe among them. The channel's gap, which the barrier for electrons subtracts, is unchecked, as are the density, the permittivity and the bonds.", "properties": {}}, "caveats": ["The potential feels no long-range field, and it sets where the ions near the interface end up, and so the interface's dipole. Melting eight pairs again in r²SCAN moved their mean barriers by up to 0.7 eV, and the standard errors leave that out.", "A stack has a gap if r²SCAN gives it over 0.3 eV at its one k-point. The others are averaged in, and the mean is unsound if they are the majority.", "By our own rule, a cell is partly crystallised if its cations' strongest Bragg peak is over half a perfect crystal's. Glassy ones have 0.15 to 0.4 of it, and some lie between.", "The hybrid's gaps of these glasses can miss those of real films by about 2 eV either way. Silica's is 9.9 eV against a measured 8.9 (Afanas'ev and Stesmans, 2000)."], "this_stack": {"electron_barrier_ev": 1.23, "hole_barrier_ev": 2.742, "r2scan_gap_at_one_k_point_ev": 0.961}, "mean_of_all_stacks": {"electron_barrier_ev": 1.346, "hole_barrier_ev": 2.625, "percent_with_a_gap": 90.0}, "partly_crystallised": false, "strongest_bragg_peak_of_the_cations": 0.291, "mean_atom_of_the_channel_faces": {"bonds_to_insulator_anions": 2.125, "bonds_to_insulator_cations": 0.0, "bonds_along_the_face": 0.0, "share_with_under_four_bonds": 0.0}, "largest_force_left_ev_angstrom": 0.314, "quench_ps": 13.8, "structure_from_learned_potential": {"lattice_angstrom": [[10.88, 0.0, 0.0], [0.0, 10.88, 0.0], [0.0, 0.0, 33.631]], "sites_fractional": [["Si", 0.9834, 0.9842, 0.4051], ["Si", 0.2679, 0.2773, 0.4052], ["Si", 0.0299, 0.5315, 0.4018], ["Si", 0.262, 0.7573, 0.4089], ["Si", 0.4854, 0.9893, 0.4106], ["Si", 0.7213, 0.2256, 0.4045], ["Si", 0.4855, 0.4831, 0.4048], ["Si", 0.7697, 0.7815, 0.4031], ["Si", 0.1273, 0.3801, 0.3628], ["Si", 0.3745, 0.1255, 0.3679], ["Si", 0.1289, 0.8748, 0.3667], ["Si", 0.3774, 0.6284, 0.3654], ["Si", 0.6251, 0.3745, 0.3641], ["Si", 0.873, 0.1262, 0.3646], ["Si", 0.6212, 0.8842, 0.3652], ["Si", 0.8755, 0.6313, 0.3641], ["Si", 0.0002, 0.2506, 0.3242], ["Si", 0.2498, 0.0026, 0.3255], ["Si", 0.0036, 0.7538, 0.324], ["Si", 0.2543, 0.5038, 0.3233], ["Si", 0.4981, 0.2484, 0.3245], ["Si", 0.7499, 0.0017, 0.3235], ["Si", 0.5031, 0.7514, 0.3246], ["Si", 0.7508, 0.5017, 0.3244], ["Si", 0.125, 0.125, 0.2831], ["Si", 0.375, 0.375, 0.2831], ["Si", 0.125, 0.625, 0.2831], ["Si", 0.375, 0.875, 0.2831], ["Si", 0.625, 0.125, 0.2831], ["Si", 0.875, 0.375, 0.2831], ["Si", 0.625, 0.625, 0.2831], ["Si", 0.875, 0.875, 0.2831], ["Si", 0.0, 0.0, 0.2426], ["Si", 0.25, 0.25, 0.2426], ["Si", 0.0, 0.5, 0.2426], ["Si", 0.25, 0.75, 0.2426], ["Si", 0.5, 0.0, 0.2426], ["Si", 0.75, 0.25, 0.2426], ["Si", 0.5, 0.5, 0.2426], ["Si", 0.75, 0.75, 0.2426], ["Si", 0.125, 0.375, 0.2022], ["Si", 0.375, 0.125, 0.2022], ["Si", 0.125, 0.875, 0.2022], ["Si", 0.375, 0.625, 0.2022], ["Si", 0.625, 0.375, 0.2022], ["Si", 0.875, 0.125, 0.2022], ["Si", 0.625, 0.875, 0.2022], ["Si", 0.875, 0.625, 0.2022], ["Si", 0.0, 0.25, 0.1617], ["Si", 0.25, 0.0, 0.1617], ["Si", 0.0, 0.75, 0.1617], ["Si", 0.25, 0.5, 0.1617], ["Si", 0.5, 0.25, 0.1617], ["Si", 0.75, 0.0, 0.1617], ["Si", 0.5, 0.75, 0.1617], ["Si", 0.75, 0.5, 0.1617], ["Si", 0.125, 0.125, 0.1213], ["Si", 0.375, 0.375, 0.1213], ["Si", 0.125, 0.625, 0.1213], ["Si", 0.375, 0.875, 0.1213], ["Si", 0.625, 0.125, 0.1213], ["Si", 0.875, 0.375, 0.1213], ["Si", 0.625, 0.625, 0.1213], ["Si", 0.875, 0.875, 0.1213], ["Si", 0.9944, 0.0005, 0.0793], ["Si", 0.2516, 0.2469, 0.0801], ["Si", 0.9994, 0.5012, 0.0788], ["Si", 0.25, 0.7487, 0.0795], ["Si", 0.5028, 0.997, 0.079], ["Si", 0.7484, 0.2536, 0.0804], ["Si", 0.4988, 0.5014, 0.0814], ["Si", 0.7534, 0.7464, 0.0815], ["Si", 0.1284, 0.375, 0.0393], ["Si", 0.3753, 0.1195, 0.0376], ["Si", 0.1177, 0.869, 0.0395], ["Si", 0.374, 0.6193, 0.0389], ["Si", 0.6275, 0.3842, 0.0406], ["Si", 0.8724, 0.1367, 0.0375], ["Si", 0.6307, 0.8649, 0.0398], ["Si", 0.8721, 0.6265, 0.0376], ["Si", 0.0195, 0.2374, 0.9993], ["Si", 0.2178, 0.0112, 0.9989], ["Si", 0.9807, 0.7631, 0.9954], ["Si", 0.2737, 0.4703, 0.9985], ["Si", 0.4912, 0.271, 0.0021], ["Si", 0.7507, 0.942, 0.9871], ["Si", 0.5191, 0.7252, 0.0005], ["Si", 0.7298, 0.5229, 0.996], ["Sr", 0.5017, 0.7522, 0.4682], ["O", 0.0607, 0.0545, 0.6921], ["O", 0.0557, 0.7224, 0.7121], ["O", 0.1727, 0.4044, 0.616], ["Sr", 0.0162, 0.99, 0.5709], ["O", 0.4839, 0.9358, 0.8748], ["O", 0.8437, 0.6262, 0.736], ["O", 0.6804, 0.0844, 0.8738], ["O", 0.0212, 0.2418, 0.7933], ["O", 0.2394, 0.9595, 0.9537], ["Sr", 0.3794, 0.4586, 0.6435], ["Si", 0.7118, 0.4879, 0.625], ["O", 0.3369, 0.6512, 0.8096], ["O", 0.5072, 0.0987, 0.8141], ["Sr", 0.4629, 0.0192, 0.9454], ["O", 0.2124, 0.9973, 0.7888], ["Si", 0.9307, 0.0253, 0.6671], ["O", 0.5376, 0.5286, 0.4475], ["Sr", 0.2582, 0.6861, 0.5576], ["O", 0.9874, 0.4742, 0.4444], ["O", 0.7277, 0.4, 0.5852], ["O", 0.8454, 0.9267, 0.5324], ["O", 0.1782, 0.6225, 0.8715], ["Si", 0.5309, 0.0736, 0.8612], ["O", 0.0473, 0.1731, 0.8677], ["Sr", 0.9809, 0.7475, 0.4971], ["O", 0.9776, 0.2526, 0.5385], ["O", 0.3743, 0.8753, 0.4083], ["O", 0.819, 0.0141, 0.701], ["O", 0.417, 0.6205, 0.8854], ["Sr", 0.7275, 0.7852, 0.5679], ["O", 0.376, 0.4354, 0.5234], ["Si", 0.52, 0.8572, 0.7246], ["O", 0.5536, 0.2861, 0.7385], ["Sr", 0.9973, 0.7184, 0.8448], ["Sr", 0.7303, 0.0305, 0.4771], ["O", 0.4967, 0.9832, 0.4605], ["O", 0.6216, 0.1509, 0.5239], ["O", 0.9364, 0.9017, 0.6391], ["Sr", 0.4802, 0.77, 0.6305], ["O", 0.8759, 0.882, 0.4184], ["O", 0.833, 0.5832, 0.6277], ["O", 0.3786, 0.2367, 0.6823], ["Sr", 0.2489, 0.1758, 0.8278], ["O", 0.8983, 0.9324, 0.8775], ["O", 0.5245, 0.0026, 0.7115], ["Sr", 0.1344, 0.397, 0.7614], ["O", 0.5844, 0.8496, 0.7686], ["O", 0.7907, 0.4653, 0.9568], ["O", 0.5879, 0.5739, 0.6153], ["Sr", 0.2583, 0.721, 0.9347], ["O", 0.5025, 0.7564, 0.5427], ["Si", 0.784, 0.9801, 0.85], ["O", 0.716, 0.4494, 0.7992], ["O", 0.0606, 0.598, 0.7801], ["Sr", 0.5131, 0.3449, 0.8091], ["O", 0.6177, 0.1241, 0.4164], ["Sr", 0.0864, 0.2616, 0.6597], ["Sr", 0.7815, 0.1881, 0.5701], ["Sr", 0.4398, 0.3924, 0.9108], ["O", 0.6458, 0.3983, 0.8728], ["O", 0.2747, 0.74, 0.4582], ["Sr", 0.0243, 0.0424, 0.9246], ["O", 0.7892, 0.0856, 0.9977], ["Sr", 0.6215, 0.1199, 0.6617], ["Sr", 0.2688, 0.6511, 0.7394], ["Sr", 0.7993, 0.4141, 0.7244], ["O", 0.5859, 0.7665, 0.6934], ["O", 0.7171, 0.7334, 0.4449], ["O", 0.1022, 0.5678, 0.5259], ["O", 0.3843, 0.3707, 0.9867], ["Sr", 0.0083, 0.4873, 0.9307], ["O", 0.5953, 0.9649, 0.6112], ["Sr", 0.3858, 0.8713, 0.8092], ["Sr", 0.9313, 0.4762, 0.5593], ["Sr", 0.605, 0.7504, 0.9062], ["O", 0.9689, 0.2668, 0.9547], ["O", 0.9041, 0.1398, 0.6359], ["O", 0.4582, 0.7877, 0.9614], ["Sr", 0.2323, 0.5155, 0.4712], ["O", 0.674, 0.9338, 0.947], ["Sr", 0.2077, 0.3139, 0.5519], ["Si", 0.7617, 0.4449, 0.8456], ["O", 0.3773, 0.3806, 0.4174], ["Si", 0.977, 0.6832, 0.751], ["O", 0.551, 0.2277, 0.9604], ["O", 0.1389, 0.8594, 0.5332], ["Si", 0.4098, 0.3083, 0.7242], ["O", 0.3733, 0.833, 0.7307], ["O", 0.2187, 0.2464, 0.4495], ["O", 0.3127, 0.1257, 0.5288], ["Sr", 0.747, 0.2579, 0.9271], ["O", 0.0365, 0.7029, 0.9554], ["O", 0.0204, 0.414, 0.7024], ["Sr", 0.7662, 0.5153, 0.4566], ["O", 0.8706, 0.3349, 0.8529], ["O", 0.3246, 0.4287, 0.8456], ["Si", 0.3117, 0.5801, 0.8517], ["Sr", 0.4833, 0.0016, 0.5508], ["O", 0.2882, 0.6581, 0.6316], ["O", 0.4455, 0.1756, 0.8837], ["Sr", 0.6627, 0.0662, 0.765], ["Sr", 0.4535, 0.2431, 0.4865], ["O", 0.3208, 0.2523, 0.7604], ["Sr", 0.0732, 0.5834, 0.6527], ["O", 0.6232, 0.6263, 0.9806], ["O", 0.0297, 0.0363, 0.4474], ["O", 0.1342, 0.634, 0.4119], ["Sr", 0.2917, 0.0463, 0.7215], ["O", 0.1181, 0.1232, 0.99], ["O", 0.8176, 0.5806, 0.8569], ["O", 0.852, 0.1011, 0.8209], ["O", 0.6902, 0.4016, 0.6634], ["O", 0.7889, 0.6055, 0.5223], ["Sr", 0.8055, 0.7672, 0.6791], ["Sr", 0.9964, 0.2523, 0.4667], ["Sr", 0.5701, 0.5241, 0.5434], ["Sr", 0.7197, 0.6921, 0.7921], ["O", 0.225, 0.5074, 0.9549], ["O", 0.3632, 0.4527, 0.7192], ["O", 0.8869, 0.8759, 0.9808], ["Sr", 0.005, 0.0057, 0.7646], ["Si", 0.9491, 0.2152, 0.8345], ["O", 0.93, 0.7981, 0.7797], ["Sr", 0.2333, 0.9824, 0.48], ["O", 0.7812, 0.2762, 0.4457]]}, "structure_after_r2scan": {"lattice_angstrom": [[10.88, 0.0, 0.0], [0.0, 10.88, 0.0], [0.0, 0.0, 33.631]], "sites_fractional": [["Si", 0.9836, 0.9803, 0.4037], ["Si", 0.2662, 0.2734, 0.4041], ["Si", 0.0274, 0.5269, 0.4013], ["Si", 0.2532, 0.7508, 0.408], ["Si", 0.4767, 0.978, 0.4081], ["Si", 0.723, 0.2279, 0.4057], ["Si", 0.4827, 0.4784, 0.4045], ["Si", 0.7659, 0.7799, 0.4016], ["Si", 0.1273, 0.3789, 0.3623], ["Si", 0.3736, 0.1237, 0.367], ["Si", 0.1275, 0.8726, 0.3655], ["Si", 0.375, 0.6248, 0.3657], ["Si", 0.6243, 0.3721, 0.3642], ["Si", 0.8731, 0.1269, 0.3655], ["Si", 0.6208, 0.8836, 0.3638], ["Si", 0.8723, 0.6273, 0.3641], ["Si", 0.9995, 0.2497, 0.3241], ["Si", 0.2489, 0.0009, 0.3247], ["Si", 0.001, 0.7513, 0.3237], ["Si", 0.2538, 0.5025, 0.3229], ["Si", 0.4978, 0.2471, 0.3242], ["Si", 0.7505, 0.0031, 0.3233], ["Si", 0.5009, 0.749, 0.3244], ["Si", 0.7486, 0.4994, 0.324], ["Si", 0.125, 0.125, 0.2831], ["Si", 0.375, 0.375, 0.2831], ["Si", 0.125, 0.625, 0.2831], ["Si", 0.375, 0.875, 0.2831], ["Si", 0.625, 0.125, 0.2831], ["Si", 0.875, 0.375, 0.2831], ["Si", 0.625, 0.625, 0.2831], ["Si", 0.875, 0.875, 0.2831], ["Si", 0.0, 0.0, 0.2426], ["Si", 0.25, 0.25, 0.2426], ["Si", 0.0, 0.5, 0.2426], ["Si", 0.25, 0.75, 0.2426], ["Si", 0.5, 0.0, 0.2426], ["Si", 0.75, 0.25, 0.2426], ["Si", 0.5, 0.5, 0.2426], ["Si", 0.75, 0.75, 0.2426], ["Si", 0.125, 0.375, 0.2022], ["Si", 0.375, 0.125, 0.2022], ["Si", 0.125, 0.875, 0.2022], ["Si", 0.375, 0.625, 0.2022], ["Si", 0.625, 0.375, 0.2022], ["Si", 0.875, 0.125, 0.2022], ["Si", 0.625, 0.875, 0.2022], ["Si", 0.875, 0.625, 0.2022], ["Si", 0.0, 0.25, 0.1617], ["Si", 0.25, 0.0, 0.1617], ["Si", 0.0, 0.75, 0.1617], ["Si", 0.25, 0.5, 0.1617], ["Si", 0.5, 0.25, 0.1617], ["Si", 0.75, 0.0, 0.1617], ["Si", 0.5, 0.75, 0.1617], ["Si", 0.75, 0.5, 0.1617], ["Si", 0.125, 0.125, 0.1213], ["Si", 0.375, 0.375, 0.1213], ["Si", 0.125, 0.625, 0.1213], ["Si", 0.375, 0.875, 0.1213], ["Si", 0.625, 0.125, 0.1213], ["Si", 0.875, 0.375, 0.1213], ["Si", 0.625, 0.625, 0.1213], ["Si", 0.875, 0.875, 0.1213], ["Si", 0.9947, 0.0008, 0.0795], ["Si", 0.2519, 0.2465, 0.0803], ["Si", 0.0009, 0.5003, 0.0791], ["Si", 0.2503, 0.7486, 0.0797], ["Si", 0.503, 0.9976, 0.0794], ["Si", 0.7488, 0.2535, 0.081], ["Si", 0.4975, 0.5025, 0.0817], ["Si", 0.7546, 0.7458, 0.0817], ["Si", 0.1319, 0.3766, 0.0395], ["Si", 0.3766, 0.1204, 0.038], ["Si", 0.1196, 0.8702, 0.04], ["Si", 0.3744, 0.6216, 0.0387], ["Si", 0.6258, 0.3831, 0.042], ["Si", 0.8766, 0.1404, 0.0388], ["Si", 0.6321, 0.8672, 0.0412], ["Si", 0.8749, 0.6259, 0.0381], ["Si", 0.0251, 0.2363, 0.9997], ["Si", 0.2228, 0.0113, 0.9998], ["Si", 0.9827, 0.7657, 0.9962], ["Si", 0.2749, 0.4721, 0.9982], ["Si", 0.49, 0.2728, 0.0027], ["Si", 0.7524, 0.9471, 0.9893], ["Si", 0.5224, 0.7282, 0.0014], ["Si", 0.7285, 0.5211, 0.9985], ["Sr", 0.4925, 0.7431, 0.4674], ["O", 0.0643, 0.0786, 0.6829], ["O", 0.0693, 0.7286, 0.7128], ["O", 0.1622, 0.3966, 0.6158], ["Sr", 0.0269, 0.9816, 0.5703], ["O", 0.5042, 0.94, 0.8728], ["O", 0.8552, 0.6344, 0.7376], ["O", 0.7105, 0.0749, 0.8727], ["O", 0.0483, 0.2259, 0.7912], ["O", 0.2478, 0.9601, 0.9546], ["Sr", 0.3719, 0.4467, 0.6386], ["Si", 0.7227, 0.4743, 0.621], ["O", 0.3784, 0.6591, 0.8087], ["O", 0.549, 0.0927, 0.8108], ["Sr", 0.4657, 0.0246, 0.9423], ["O", 0.247, 0.0017, 0.7819], ["Si", 0.9385, 0.0139, 0.6646], ["O", 0.5351, 0.5236, 0.4474], ["Sr", 0.2682, 0.6771, 0.5543], ["O", 0.9895, 0.4657, 0.4438], ["O", 0.7336, 0.3853, 0.5811], ["O", 0.8622, 0.9107, 0.5291], ["O", 0.2167, 0.6419, 0.8688], ["Si", 0.5619, 0.0729, 0.8585], ["O", 0.0754, 0.1546, 0.8652], ["Sr", 0.015, 0.7658, 0.4904], ["O", 0.9879, 0.2441, 0.5384], ["O", 0.3698, 0.8654, 0.4065], ["O", 0.8503, 0.9827, 0.7037], ["O", 0.4505, 0.6252, 0.8864], ["Sr", 0.7385, 0.7631, 0.5615], ["O", 0.3576, 0.4654, 0.5287], ["Si", 0.5438, 0.858, 0.7196], ["O", 0.565, 0.3603, 0.7409], ["Sr", 0.0242, 0.7094, 0.8455], ["Sr", 0.7317, 0.9922, 0.4728], ["O", 0.4872, 0.9787, 0.4579], ["O", 0.6314, 0.1214, 0.5196], ["O", 0.9613, 0.8904, 0.6376], ["Sr", 0.4868, 0.7593, 0.6274], ["O", 0.8768, 0.8763, 0.4163], ["O", 0.8364, 0.5801, 0.6192], ["O", 0.43, 0.251, 0.683], ["Sr", 0.2678, 0.1785, 0.8227], ["O", 0.9152, 0.9164, 0.8793], ["O", 0.5579, 0.0076, 0.7128], ["Sr", 0.1386, 0.3907, 0.7528], ["O", 0.6067, 0.8338, 0.7636], ["O", 0.7861, 0.4572, 0.9598], ["O", 0.5895, 0.5486, 0.6156], ["Sr", 0.2671, 0.7193, 0.9356], ["O", 0.5116, 0.7499, 0.5421], ["Si", 0.8086, 0.968, 0.8499], ["O", 0.7451, 0.4573, 0.804], ["O", 0.0786, 0.5934, 0.7781], ["Sr", 0.5415, 0.3426, 0.8113], ["O", 0.6209, 0.1272, 0.4192], ["Sr", 0.0069, 0.2843, 0.6495], ["Sr", 0.7857, 0.1738, 0.564], ["Sr", 0.4682, 0.3986, 0.9102], ["O", 0.6789, 0.3892, 0.876], ["O", 0.2641, 0.7407, 0.4578], ["Sr", 0.0397, 0.037, 0.9239], ["O", 0.7937, 0.09, 0.9993], ["Sr", 0.6316, 0.1237, 0.6569], ["Sr", 0.285, 0.6604, 0.7408], ["Sr", 0.7897, 0.4263, 0.7262], ["O", 0.6083, 0.773, 0.6867], ["O", 0.7068, 0.7444, 0.4442], ["O", 0.0943, 0.5833, 0.5228], ["O", 0.3867, 0.3739, 0.9859], ["Sr", 0.9966, 0.4914, 0.9334], ["O", 0.5733, 0.9684, 0.6117], ["Sr", 0.4186, 0.8792, 0.8051], ["Sr", 0.9303, 0.4753, 0.5525], ["Sr", 0.6181, 0.7615, 0.9084], ["O", 0.9736, 0.2648, 0.9551], ["O", 0.8676, 0.1115, 0.6344], ["O", 0.4656, 0.7927, 0.962], ["Sr", 0.2255, 0.511, 0.4706], ["O", 0.677, 0.9468, 0.9488], ["Sr", 0.2146, 0.3066, 0.551], ["Si", 0.7965, 0.4318, 0.849], ["O", 0.3751, 0.3757, 0.4179], ["Si", 0.9921, 0.6842, 0.7514], ["O", 0.5522, 0.2272, 0.9615], ["O", 0.1633, 0.8712, 0.532], ["Si", 0.4274, 0.3357, 0.7235], ["O", 0.396, 0.8379, 0.7234], ["O", 0.2142, 0.2352, 0.4475], ["O", 0.331, 0.1356, 0.5248], ["Sr", 0.7538, 0.2437, 0.9306], ["O", 0.0402, 0.7089, 0.9559], ["O", 0.0068, 0.4241, 0.7008], ["Sr", 0.7652, 0.5198, 0.4526], ["O", 0.8926, 0.3103, 0.8501], ["O", 0.3591, 0.439, 0.8462], ["Si", 0.3488, 0.5904, 0.851], ["Sr", 0.4789, 0.9905, 0.5496], ["O", 0.293, 0.6515, 0.6274], ["O", 0.4814, 0.1815, 0.8796], ["Sr", 0.7126, 0.0308, 0.764], ["Sr", 0.4821, 0.217, 0.4779], ["O", 0.3461, 0.2635, 0.7584], ["Sr", 0.0886, 0.5904, 0.6503], ["O", 0.6259, 0.6274, 0.9826], ["O", 0.0293, 0.0247, 0.4473], ["O", 0.1254, 0.6356, 0.4123], ["Sr", 0.3303, 0.0637, 0.7158], ["O", 0.1223, 0.1219, 0.9902], ["O", 0.8714, 0.5519, 0.8657], ["O", 0.883, 0.0779, 0.8192], ["O", 0.7319, 0.3844, 0.6595], ["O", 0.7729, 0.59, 0.5191], ["Sr", 0.8242, 0.7572, 0.6767], ["Sr", 0.9923, 0.2437, 0.4651], ["Sr", 0.568, 0.5127, 0.542], ["Sr", 0.738, 0.6908, 0.7953], ["O", 0.2205, 0.5102, 0.9554], ["O", 0.346, 0.4616, 0.7135], ["O", 0.8853, 0.8761, 0.9825], ["Sr", 0.0399, 0.9945, 0.7568], ["Si", 0.9759, 0.196, 0.8322], ["O", 0.9537, 0.7974, 0.7822], ["Sr", 0.2425, 0.9954, 0.4767], ["O", 0.7795, 0.2873, 0.4463]]}, "definitions": "The barrier for holes is the channel's valence edge less the insulator's, and that for electrons is the insulator's conduction edge less the channel's. By our own rule, the glass's valence edge passes over one filled level for every 20 anions, which in oxides usually puts it 0.2 to 0.7 eV under the highest, and with nitrogen can put it further. Its conduction edge passes over up to as many empty levels that are spread over fewer than ten atoms.", "run_times": ["r²SCAN and HSE06 on the channel's crystal in our DFT code (8 atoms): 26 s on 16 vCPUs (Intel Xeon).", "melt, quench and vibrations of the glass with PET-MAD, 6 runs (99 atoms): 1,245 to 2,985 s each on 4 vCPUs (AMD EPYC).", "r²SCAN relaxation of the glass in our DFT code, 6 runs (99 atoms): 154 to 745 s each on 16 vCPUs (AMD EPYC, Intel Xeon).", "levels of the glass in our DFT code, once with HSE06 and twice with dielectric-dependent PBE0, 6 runs (99 atoms): 181 to 401 s each on 16 vCPUs (AMD EPYC, Intel Xeon).", "melt and quench of the insulator on the channel with PET-MAD, 10 runs (214 atoms): 518 to 1,277 s each on 16 vCPUs (AMD EPYC, Intel Xeon).", "r²SCAN relaxation of the stack in our DFT code, 10 runs (214 atoms): 143 to 345 s each on 16 vCPUs (AMD EPYC, Intel Xeon)."]}